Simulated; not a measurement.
{"formula": "Mg4Ag3In2", "space_group": "C2/m", "property": "orbital make-up of the electronic states", "method": {"name": "r²SCAN, with Löwdin's projections of the states", "program": "our DFT code", "known_error": "In our tests on 61 crystals, our DFT code and VASP agreed within 0.05 eV on a centre and 1 point on a share nine times in ten, but another choice of orbitals often changes a share by 10 to 60% of itself, and typically moves a centre by 0.1 eV, or by 0.3 for an early metal's d and 0.7 for a metal's p."}, "notes": ["Our DFT code projects the states on free atoms' orbitals, made orthogonal by Löwdin's method, and our own script averages over energy, so counts and shares are approximate.", "A shell's centre is the mean energy of the middle 80% of its filled states, over all its element's atoms, and its marks are the means around their 10% and 90% points. Its count includes its share of the bonds, so a formally empty shell has one too.", "Energies are from the Fermi level, and states are counted down to −12 eV, or −17 for In 5s and In 5p. A shell may have gaps between its marks, so its centre is a mean and needn't be a level. Weight in a distant band can pull a mark far out, and the centre too.", "Densities of states are of both spins, and are converged to about 5%, except beside narrow peaks and in dips. Those at the Fermi level are averaged over about 0.1 eV, so beside a steep edge they take in its tail.", "These states are calculated without spin–orbit coupling, which would split In 5p."], "caution": "Some of these results are doubtful; see the notes after them.", "values": {"filled_shells": {"Ag 4d": {"electrons_per_atom": 9.8, "centre_eV": -5.31, "lower_mark_eV": -6.0, "upper_mark_eV": -4.5}, "In 5s": {"electrons_per_atom": 1.6, "centre_eV": -5.82, "lower_mark_eV": -8.1, "upper_mark_eV": -1.6}, "In 5p": {"electrons_per_atom": 3.4, "centre_eV": -2.79, "lower_mark_eV": -5.9, "upper_mark_eV": -0.5}}, "states_at_the_fermi_level_per_eV_per_atom": 0.29, "mean_states_per_eV_per_atom_in_ranges_from_the_fermi_level": {"−1.5 to 0 eV": 0.32, "−0.3 to 0 eV": 0.33, "0 to 0.3 eV": 0.28, "0 to 1.5 eV": 0.3}, "shares_at_the_fermi_level_percent": {"In 5p": 42, "In 5s": 6, "Ag 4d": 4, "the rest": 48}, "states_at_the_fermi_level_per_eV_per_atom_of_its_element": {"Ag 4d": 0.038, "In 5s": 0.074, "In 5p": 0.55}}, "structure": {"cell": {"a": 9.465, "b": 4.38, "c": 8.934, "beta": 106.65}, "sites": [["Mg", "4i", 0.0209, 0, 0.3403], ["Mg", "4i", 0.3443, 0, 0.1113], ["Ag", "2a", 0, 0, 0], ["Ag", "4i", 0.3436, 0, 0.4442], ["In", "4i", 0.3148, 0, 0.7663]], "relaxed_in": "r²SCAN", "starting_structure": "a calculated one from the Alexandria database"}, "ground_state": {"method": "r²SCAN", "program": "our DFT code", "energy_above_hull_meV_per_atom": 43, "magnetic_order": "none"}, "notes_on_the_results": {"notes": ["Within 1.5 eV of the Fermi level the density of states, per eV and atom and averaged over about 0.1 eV, is highest (0.35) at the upper end of that range. Within 1.5 eV of the Fermi level it is lowest (0.28) at +1.05 eV.", "The rest of the states lies in shells that aren't named, such as most elements' outer s, or in no orbital, as between the atoms. At the Fermi level it is so large that the named shells are a poor description. Most metals' empty p shells aren't projected on, so their neighbours' counts and shares take in part of that weight.", "The remaining notes are on the crystal's structure and ground state.", "The crystal's relaxation began in space group P-1 with 9 atoms in the primitive cell, and ended within 0.03 Å of the higher symmetry of space group C2/m."]}, "run_times": {"this_property": ["Our DFT code, r²SCAN single point with density of states (9 atoms, 288 k-points, 2,040-point k-mesh for the density of states): 55 s on 16 vCPUs (AMD EPYC)."]}}